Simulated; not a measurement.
{"material": "A free film of monoclinic (P2₁/c) ZrO2 with (011) faces, 8 layers of cations thick, with its lattice free, bare", "series": ["A free film of monoclinic (P2₁/c) ZrO2 with (011) faces, 8 layers of cations thick, bare. What changes is the strain.", "A free film of a compound in the phase monoclinic (P2₁/c) with (011) faces, 8 layers of cations thick, with its lattice free, bare. What changes is the compound.", "A free film of ZrO2 with faces that come from the fluorite cube's {110}, 8 layers of cations thick, with its lattice free, bare. What changes is the phase and its face."], "method": "Plane-wave PAW DFT in VASP 6.6.1, with static nuclei and a 600 eV cutoff, on a neutral periodic film of Zr16O32 with 14 Å of vacuum and a dipole correction. It was cut from the crystal's r²SCAN+rVV10 structure (indexed on a cell of 5.130, 5.234 and 5.291 Å at 90.0°, 99.1° and 90.0°), with a face of 5.130 × 7.442 Å at 83.5°. Energies are on a 3×1 k-mesh that is shifted off Γ. Levels are on a 2×2 one with Γ, which can miss a band's edge, and so are HSE06's energies, as differences from r²SCAN+rVV10's. One-shot HSE06 is HSE06's energy and levels on r²SCAN+rVV10's orbitals, without self-consistency. There is no vibrational energy, substrate or electrode. It began as the film that was found at that lattice with the help of the learned potential PET-MAD, whose search is in its own record, and r²SCAN+rVV10 then relaxed its atoms and its face's cell, with steps from PET-MAD. Areas are those before that, and its bonds are compared with the crystal's with that strain undone. Every atom was free, with no symmetry. The other functionals' values are single points on that structure and on its crystal's. By our own marks, a film keeps its phase if at most a twentieth of its middle layers' bonds break, as few are new, and as vectors they lie within 0.42 Å of the crystal's on average. A bond that moves by over 1.2 Å counts as broken.", "known_errors": ["r²SCAN+rVV10's bare surface energies, as means over Wulff shapes, against 17 measured on oxides, nearly all by calorimetry on powders: 28% off on average (our mark is 25%), and 7 are too large in size; the changes between them are 79% off (mark 50%), and 37 of 49 go the right way. This missed our marks. The measurements disagree too: monoclinic ZrO2 has 3.45 J/m² by its heat of solution (Radha et al., 2009), and 1.93 by that of adsorbing water (Drazin and Castro, 2015).", "r²SCAN+rVV10's shifts of the outer atoms, against 18 from diffraction on TiO2, Al2O3, MgO and ZnO: 64% off on average (our mark is 40%), and 12 are too large in size; 16 of 18 have the right sign. This missed our marks.", "The crystals' ionisation energies in HSE06, one-shot or self-consistent, against 9 from photoemission on oxides and GaN: 7% off on average (our mark is 10%), and 3 are too large in size; the changes between them are 71% off (mark 50%), and 24 of 27 go the right way. This missed our marks.", "A search with twice the effort, from another seed, found a lower form, by over 0.02 J/m², in 0 of 40 bare films that keep their phase. The largest gain was 0.00 J/m², or 0% of their mean surface energy.", "The records give the forms so found, but a film with no such start may have missed as much.", "In PBEsol, Quantum ESPRESSO's energies for each area differ from VASP's by 1.1% on average, in 82 of our bare films.", "On average over the 319 of our bare ZrO2 films that had both, one-shot HSE06 differs from self-consistent HSE06 by 0.2% in the energy for each area, +0.05 eV (+0.6%) in the ionisation energy and +0.12 eV (+2.4%) in the gap."], "thickness_at_the_crystal's_density_nm": 1.48, "r²SCAN+rVV10_phase": "Of the 78 bonds that its middle has as cut, it has broken 0, and it has made 0 new. As vectors they lie 0.08 Å from the crystal's. The coordination there is 6.8. So it keeps its phase.", "energies": {"about": "The film's energy over that of its crystal, for the area of its two faces, so it's their mean.", "surface_energy_J_per_m2": {"r²SCAN+rVV10": 1.778, "r²SCAN": 1.57, "PBEsol": 1.469, "LDA": 1.665, "one-shot HSE06": 1.468, "HSE06": 1.468, "spread_as_percent_of_the_main_value": 17}, "the_compound's_usual_phase": "monoclinic (P2₁/c)", "the_film's_energy_over_that_phase's_crystal_meV_per_cation": {"r²SCAN+rVV10": 526.1, "r²SCAN": 464.6, "PBEsol": 434.8, "LDA": 492.7, "one-shot HSE06": 434.4, "HSE06": 434.3}}, "r²SCAN+rVV10_stress": {"principal_strains_percent": [1.02, -1.65], "energy_gained_by_freeing_the_lattice_meV_per_cation": 7.1}, "levels_eV": {"the_top's_vacuum_over_the_bottom's": {"r²SCAN+rVV10": 0.0, "r²SCAN": 0.0, "PBEsol": 0.0, "LDA": 0.0, "HSE06": 0.0}, "about_the_edges": "Against the vacuum beside each face. The film's own edges are its last filled and first empty levels, wherever in the film they lie. The crystal's edges are those of the bulk, placed by the mean potential at the middle layers' cations, so they leave out surface states and confinement.", "the_film's_own_edges": {"r²SCAN+rVV10": {"top": {"ionisation_energy": 6.48, "electron_affinity": 2.2}, "bottom": {"ionisation_energy": 6.48, "electron_affinity": 2.2}, "gap": 4.28}, "one-shot HSE06": {"top": {"ionisation_energy": 7.23, "electron_affinity": 1.77}, "bottom": {"ionisation_energy": 7.23, "electron_affinity": 1.77}, "gap": 5.46}, "HSE06": {"top": {"ionisation_energy": 7.16, "electron_affinity": 1.79}, "bottom": {"ionisation_energy": 7.16, "electron_affinity": 1.79}, "gap": 5.37}}, "the_crystal's_edges": {"r²SCAN+rVV10": {"top": {"ionisation_energy": 6.46, "electron_affinity": 2.31}, "bottom": {"ionisation_energy": 6.46, "electron_affinity": 2.31}, "gap": 4.15}, "one-shot HSE06": {"top": {"ionisation_energy": 7.18, "electron_affinity": 1.87}, "bottom": {"ionisation_energy": 7.19, "electron_affinity": 1.87}, "gap": 5.31}, "HSE06": {"top": {"ionisation_energy": 7.11, "electron_affinity": 1.89}, "bottom": {"ionisation_energy": 7.11, "electron_affinity": 1.89}, "gap": 5.22}}}, "r²SCAN+rVV10_structure": {"about": "Coordinations are Hoppe's effective ones, with their weighted bond lengths. An anion's charge is Bader's, with its hydrogens'. A face's anions are those down to 1.2 Å under its outer layer of cations.", "space_group_within_0.05_A": "P-1", "its_cut_leaves_two_like_faces": true, "the_crystal": {"coordination": 6.7, "bond_A": 2.143, "bader_charge_e": 2.67, "anions": ["4 O on 3 cations at 2.10 Å, -1.31 e", "4 O on 4 cations at 2.21 Å, -1.36 e"]}, "layers_of_cations_from_the_top": {"coordination": [5.3, 6.3, 6.8, 6.8, 6.8, 6.8, 6.3, 5.3], "bond_A": [2.077, 2.133, 2.143, 2.145, 2.145, 2.143, 2.133, 2.077], "bader_charge_e": [2.6, 2.66, 2.67, 2.67, 2.67, 2.67, 2.66, 2.6]}, "spacings_between_them_A": [1.301, 2.261, 1.513, 2.178, 1.513, 2.26, 1.302], "their_changes_from_the_crystal's_percent": [-16.2, 5.4, -2.5, 1.5, -2.5, 5.3, -16.1], "each_face's_anions_and_any_foreign_ones_inside": {"top": ["1 O on 2 cations at 1.98 Å, -1.21 e", "4 O on 3 cations at 2.14 Å, -1.33 e"], "bottom": ["1 O on 2 cations at 1.98 Å, -1.21 e", "4 O on 3 cations at 2.14 Å, -1.33 e"]}, "cell_A": [[5.182, -0.006, 0.0], [0.84, 7.272, 0.0], [0.0, 0.0, 27.4]], "fractional_positions": {"O": "0.2604 0.4989 0.7450; 0.8215 0.1402 0.7437; 0.7571 0.6587 0.7361; 0.2449 0.8693 0.7112; 0.4182 0.1779 0.6943; 0.9175 0.3761 0.6699; 0.8141 0.8909 0.6644; 0.4501 0.5299 0.6585; 0.3195 0.9949 0.6111; 0.9532 0.6326 0.6051; 0.8551 0.1478 0.6002; 0.3474 0.3475 0.5708; 0.5061 0.6678 0.5635; 0.9953 0.8702 0.5344; 0.8973 0.3852 0.5304; 0.5288 0.0173 0.5240; 0.4044 0.4945 0.4760; 0.0359 0.1265 0.4696; 0.9379 0.6416 0.4656; 0.4271 0.8440 0.4365; 0.5858 0.1643 0.4292; 0.0781 0.3640 0.3998; 0.9801 0.8792 0.3949; 0.6137 0.5169 0.3889; 0.4833 0.9817 0.3415; 0.1191 0.6208 0.3356; 0.0159 0.1356 0.3301; 0.5149 0.3338 0.3057; 0.6884 0.6424 0.2888; 0.1761 0.8530 0.2639; 0.1119 0.3714 0.2562; 0.6730 0.0127 0.2550", "Zr": "0.6108 0.9314 0.7260; 0.6051 0.3993 0.7239; 0.0909 0.6300 0.6864; 0.0858 0.1024 0.6685; 0.6838 0.4277 0.6011; 0.6876 0.8835 0.5888; 0.1642 0.1313 0.5447; 0.1685 0.5909 0.5348; 0.7648 0.9208 0.4652; 0.7690 0.3805 0.4553; 0.2457 0.6284 0.4112; 0.2496 0.0841 0.3989; 0.8473 0.4093 0.3315; 0.8426 0.8817 0.3136; 0.3284 0.1123 0.2761; 0.3224 0.5802 0.2740"}}, "run_times": ["a crystal's r²SCAN+rVV10 relaxation in VASP, with steps from PET-MAD (12 atoms): 274 s on 16 vCPUs (AMD EPYC).", "a search of the faces with the learned potential PET-MAD, 2 runs (48 atoms): 86 to 185 s each on 16 vCPUs (AMD EPYC).", "a film's r²SCAN+rVV10 relaxation in VASP, with steps from PET-MAD, 2 runs (48 atoms): 653 to 849 s each on 16 vCPUs (AMD EPYC, Intel Xeon).", "relaxations with the learned potential PET-MAD, 2 runs (48 atoms): 33 to 54 s each on 8 vCPUs (AMD EPYC, Intel Xeon).", "a film's single points in VASP, in r²SCAN+rVV10, r²SCAN, PBEsol and the LDA, with Bader's charges by critic2 (48 atoms): 800 s on 16 vCPUs (AMD EPYC).", "a film's one-shot HSE06 single point in VASP, after one in r²SCAN+rVV10 (48 atoms): 779 s on 16 vCPUs (AMD EPYC).", "a film's HSE06 single point in VASP, after one in r²SCAN+rVV10 (48 atoms): 5,397 s on 32 vCPUs (AMD EPYC).", "a crystal's single points in VASP, in r²SCAN+rVV10, r²SCAN, PBEsol and the LDA, with Bader's charges by critic2 (12 atoms): 224 s on 8 vCPUs (AMD EPYC).", "a crystal's one-shot HSE06 single point in VASP, after one in r²SCAN+rVV10, 2 runs (12 atoms): 176 to 197 s each on 8 vCPUs (AMD EPYC).", "a crystal's HSE06 single point in VASP, after one in r²SCAN+rVV10, 2 runs (12 atoms): 1,148 to 1,175 s each on 32 vCPUs (AMD EPYC).", "a crystal's single points in VASP, in r²SCAN+rVV10, r²SCAN, PBEsol and the LDA, with Bader's charges by critic2 (12 atoms): 179 s on 16 vCPUs (AMD EPYC)."]}